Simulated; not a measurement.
{"fragment": "CH4", "formula": "CH4", "covered_by": "CH3*, 10 in the cell, or 7.4 a nm²", "face": "Mo₃Si(110)", "about": "Part of a network of reactions for the thermal atomic layer deposition of Mo3Si on itself. The slab was cut from the crystal at rev-vdW-DF2's lattice (a = 4.891 Å), and is 6.7 Å thick, with its lowest 44% of atoms held and Si outermost. In rev-vdW-DF2 it had the lowest surface energy of 15 endings of 5 low-index faces that aren't polar, each in its smallest cell, at chemical potentials midway between those of the film's equilibria with its two neighbouring solids. In rev-vdW-DF2's tests of this slab with Cl, CO and an adatom, a finer k-mesh than the energies' moved an energy of adsorption by up to 0.008 eV (0.5%), a wider cell (where the site was the same) by 0.005 eV (0.3%), and more held layers by 0.05 eV (3.1%), where the percentages are of those energies' mean size.", "method": "Plane-wave PAW DFT in our DFT code. rev-vdW-DF2 made the structures and vibrations, from starts that learned potentials proposed, and r²SCAN+rVV10, optB88-vdW and RPBE are single points on those structures. optB88-vdW is close kin to rev-vdW-DF2, so their agreement shows little. RPBE has no dispersion, so it binds large fragments too weakly, to the slab and to each other. A star marks what is adsorbed. Energies are electronic, with no zero-point energy unless they say so. PET-MAD ran with D3 dispersion. The slab is Mo48Si24, with its lowest 32 atoms held, in a cell of 1.35 nm² by 25 Å, with a dipole correction. Its k-mesh is 2×2 shifted for structures and 3×3 shifted for energies, which are extrapolated from a Gaussian smearing of 0.2 eV. Each energy had a search for lower electronic states. rev-vdW-DF2's also tested for a magnet, and the other methods have spin only where it found one. In a bond or a structure the slab's atoms are marked (s) and the layer's (l), and z is from the slab's highest atom under the layer alone. Atoms count as bonded within 1.22 times the sum of their covalent radii plus 0.1 Å, and hollows of different stacking aren't told apart. Wavenumbers are with the slab held still, so by the reduced mass the stretch of a bond to one of its atoms is too low, by up to about half where that atom is much the lighter. The layer is held still too, so the stretch of a heavy atom's bond to one of its light atoms can be several times too low. The layer's copies are spectators, and whatever the equation names is added to them. Every structure has that same count, which stay whole on the slab but are arranged anew, and its energy is taken against the layer alone, as its own search arranged it, which needn't be the lowest way. What is added can squeeze the spectators into the rest of a small cell, which can cost more than on a wide face at this coverage. Only a metal atom that is added, bare or in a complex, may bond to spectators, and not if one of its ligands is their like. Any other bond to one counts as another species, and so as another step. Whether such a layer would form, or last at a process's temperature, isn't tested here.", "the_layer_alone_in_rev-vdW-DF2": {"copies_by_their_bonds": {"C to 1 Si": 8, "C to 1 Mo": 2}}, "known_errors": ["Against 9 binding energies of H, O and small molecules on Ru, Rh and Ir, derived from measurements, the mean absolute error was 0.33 eV (29% of the mean size) in rev-vdW-DF2, 0.49 (43%) in r²SCAN+rVV10, 0.33 (29%) in optB88-vdW and 0.29 (25%) in RPBE. In rev-vdW-DF2, all of them were too strong. RPBE's error is mostly that of NH₃ and two alkanes, which it binds too weakly or not at all. In rev-vdW-DF2, 7 differences between them of over 0.2 eV (0.61 on average) were 25% off, and 100% had the right sign. So rev-vdW-DF2 missed our pass mark (0.2 eV and 25%, with differences under 50% off and 85% right in sign). Trends between faces are barely tested. No measured case had a halogen, a precursor or a large ligand, or was on Mo or a compound.", "That check is of clean faces. Among spectators only two values were checked, water's binding among O on Ru and CO's barrier to burning among O on Rh (with 0.44 of a layer, against the measured 0.5), and the mean absolute error was 0.18 eV (20% of the mean size) in rev-vdW-DF2, 0.33 (37%) in r²SCAN+rVV10, 0.18 (21%) in optB88-vdW and 0.27 (30%) in RPBE. These are too few for a pass.", "A lower arrangement may exist. A fragment that is no step's reactant has seldom had such a start.", "Of 161 random states and tops on covered faces, a search twice as long from another seed found one lower by over 0.1 eV for 29 (18%), by 1.12 eV at most, and only a higher one for 25. It found one for 1 of the 2 that had none.", "In 14 random cases with no spin in the narrower cells, VASP's r²SCAN+rVV10 gave the saddles' heights over their two ends within 0.008 eV of this program's on average (1.0% of their mean size), and 0.04 eV at worst."], "search": "The learned potential PET-MAD relaxed 64 starts, and then 32 changes to the lowest. Another learned potential relaxed the lowest again. DFT relaxed 5 of the proposed structures.", "reaction": "CH4(g) → CH4*", "its_energy_eV": {"covered": {"rev-vdW-DF2": -0.12, "r²SCAN+rVV10": -0.13, "optB88-vdW": -0.16, "RPBE": 0.05, "range": "0.21 eV, 183% of their mean size (0.04 eV without RPBE)", "signs": "differ, but only by RPBE's"}, "clean": {"rev-vdW-DF2": -0.14, "r²SCAN+rVV10": -0.16, "optB88-vdW": -0.18, "RPBE": 0.09}}, "rise_from_the_clean_face_eV": {"rev-vdW-DF2": 0.02, "r²SCAN+rVV10": 0.04, "optB88-vdW": 0.02, "RPBE": -0.04, "range": "0.08 eV, of values near zero (0.02 eV without RPBE)", "signs": "differ, but only by RPBE's"}, "in_rev-vdW-DF2": {"bonded": "it lies clear of the slab", "bonded_on_the_clean_face": "no bond to the slab", "bonds_to_the_slab_Å": "none, and the nearest contact is 4.33 Å", "own_bonds_Å": {"C1–H2": 1.1, "C1–H3": 1.1, "C1–H4": 1.1, "C1–H5": 1.1}, "bader_charge_e": -0.01, "bader_charges_e": {"C1": -0.0, "H2": -0.0, "H3": 0.0, "H4": -0.01, "H5": 0.0}, "work_function_eV": {"the_layer_alone": 4.2, "with_it": 4.2}, "wavenumbers_cm-1": "18 37 50 72 90 107 1289 1291 1294 1509 1510 2947 3052 3056 3059", "to_the_nearest_spectators_Å": ["H4–H(l) 2.60", "H3–H(l) 2.68", "H4–H(l) 2.79"], "structure_Å": "C1 0.00 0.00 4.77; H2 -0.21 -0.51 5.72; H3 -0.79 -0.23 4.05; H4 0.97 -0.34 4.38; H5 0.03 1.08 4.93; H(l) 0.94 -1.17 1.91; H(l) -2.21 0.42 1.87; H(l) 2.59 0.58 2.30"}, "run_times": ["a search for a fragment's layers with the learned potential PET-MAD (168 atoms): 8,028 s on 16 vCPUs (AMD EPYC).", "anneals by molecular dynamics, and relaxations with a learned potential, and not DFT (112 atoms): 88 s on one shared H100.", "relaxations with a learned potential, and not DFT, 2 runs (112 to 117 atoms): 1 s each on one shared H100.", "rev-vdW-DF2 relaxation of a slab in our DFT code, 9 runs (112 to 117 atoms): 105 to 923 s each on 16 vCPUs (AMD EPYC, Intel Xeon).", "rev-vdW-DF2 single point on a slab in our DFT code, with a search for lower electronic states, 4 runs (112 to 117 atoms): 89 to 452 s each on 16 vCPUs (AMD EPYC, Intel Xeon).", "a search for a fragment's poses with the learned potential PET-MAD (77 atoms): 141 s on 16 vCPUs (AMD EPYC).", "a search for a fragment's poses among spectators with the learned potential PET-MAD (117 atoms): 576 s on 16 vCPUs (Intel Xeon).", "r²SCAN+rVV10 single point on a slab in our DFT code, with a search for lower electronic states, 2 runs (112 to 117 atoms): 165 to 207 s each on 16 vCPUs (AMD EPYC).", "optB88-vdW single point on a slab in our DFT code, with a search for lower electronic states, 2 runs (112 to 117 atoms): 71 to 75 s each on 16 vCPUs (AMD EPYC).", "RPBE single point on a slab in our DFT code, with a search for lower electronic states, 2 runs (112 to 117 atoms): 59 to 93 s each on 16 vCPUs (AMD EPYC, Intel Xeon).", "rev-vdW-DF2 force constants of an adsorbate by finite differences in our DFT code (117 atoms): 514 s on 16 vCPUs (AMD EPYC)."]}